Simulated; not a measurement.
{"material": "amorphous SiO₂/largely crystalline HfO₂ with an oxide layer of 75% Lu and 25% Ga", "family": "dipole layers between amorphous silica and largely crystalline hafnia", "design": {"dopant": "Ga", "codopant": "Lu", "share": 75}, "added_cations_1e14_per_cm2": {"Ga": 1.81, "Lu": 5.44}, "method": "Learned potentials made this structure. NEP89 quenched the two films, and PET-MAD relaxed them, and then, with every mass set to 25 u, melted the middle of the stack at 5000 K, held it at 3200 K for 4.5 ps, cooled it to 1400 K in 9 ps and then to 100 K, and relaxed it. r²SCAN at 500 eV (PAW, Γ point, dipole correction) then relaxed it for up to 12 steps, towards 0.12 eV/Å. Atoms tagged 0 stayed where the potentials put them, and those tagged 2 moved as one body. The undoped stacks' and crystalline oxides' values were calculated beforehand in the DFT code, with the same PAW files. A threshold shift is the vacuum step of a blank, which is the same stack with a layer of HfO₂, less this stack's.", "check_against_measurements": "This method missed its check: for six elements, differences between mean shifts were 0.32 V off, where 0.25 was allowed and predicting no change gives 0.44. That supports a large change's direction, and not its size. The other quantities are unchecked. No measured shift was compared for Ga. No measured shift was compared for Lu.", "limits": "There is no silicon channel, gate metal or fixed charge, and the layer was put at the interface by hand. The potentials have no explicit long-range electrostatics. PET-MAD's energies favour large dipoles more than r²SCAN's do, so it probably exaggerates differences between layers. The slab's free faces can set its gap. The melt's height is fixed by an assumed volume for each oxide, which the added thickness mostly repeats.", "note": "This is one small glass. Its step scatters from glass to glass by 0.6 to 1.2 V, depending on the layer, so only the mean of many is a prediction. A state's shares are as the DFT code divides it among the atoms, and another division would give other shares.", "zero_of_the_shifts": "The blank only adds HfO₂ to HfO₂, which should shift nothing, yet its vacuum step lies 0.26 ± 0.05 V from that of the stack with no layer, for an unknown cause. So the zero of these shifts is unsure by about that much, and those from the blank were mostly more negative than the measured ones. This layer's mean shift is negative from the blank and positive from the stack with no layer, so the calculation doesn't show which way it moves a threshold.", "threshold_shift_of_all_cells_V": {"mean": -0.138, "standard_error": 0.07, "cells": 128, "mean_from_the_stack_with_no_layer": 0.127}, "r2SCAN": {"vacuum_step_hafnia_less_silica_eV": -2.54, "slab_gap_eV": 3.661, "highest_filled_state_shares": {"O": 0.92, "Si": 0.04, "Hf": 0.01, "Lu": 0.04, "Ga": 0.0}, "lowest_empty_state_shares": {"O": 0.51, "Si": 0.01, "Hf": 0.27, "Lu": 0.1, "Ga": 0.12}, "threshold_shift_V": 0.763, "largest_force_left_eV_per_angstrom": 0.109, "dopants": {"Ga": {"effective_coordination_number": 3.87, "oxygen_bond_angstrom": 1.84, "share_of_its_oxygens_on_Si": 0.29, "share_of_its_oxygens_on_Hf": 0.71}, "Lu": {"effective_coordination_number": 4.75, "oxygen_bond_angstrom": 2.182, "share_of_its_oxygens_on_Si": 0.37, "share_of_its_oxygens_on_Hf": 0.67}}, "Si_O_Si_bridges": 40, "oxygens_on_one_Si": 16, "O_O_bonds": 0}, "structure_from_the_learned_potentials": {"cell_angstrom": [10.5, 10.5, 30.0], "elements": "O O Si O Si Si Si O O O O Si O O O O O O O Si O Si O Si O Si Si O O Si O Si O O O O O Si O O Si O Si Si O O Si O O O O Si Si O O O Si O Si O O O O O O O O Si O Si Si O O O O O Hf O O Hf Hf Hf O O Hf O O O O O Hf O O Hf Hf Hf Hf O O O O O Hf O Hf O O O Hf O O O O O O O Hf Hf Hf Hf Hf O Hf Hf O O O O O O Hf O O Hf O O O Hf O O Hf O O O O Lu O O O O Ga Lu Lu Lu Lu O O O O O Ga O O Lu", "tags": "10101110010010010110101010010010010000111011101000000100111001110110001011212111111121122221121212111121122121122222111111212111111121111221111111111111111111111111", "positions_angstrom": [[1.895, 2.399, 11.125], [4.858, 1.587, 7.919], [4.96, 6.8, 9.822], [4.294, 5.002, 6.997], [8.556, 1.364, 11.316], [3.001, 1.326, 11.489], [4.158, 7.882, 14.097], [9.667, 4.363, 6.401], [8.791, 8.791, 8.545], [10.216, 1.686, 16.326], [9.619, 6.216, 8.065], [8.195, 3.984, 7.022], [4.238, 5.835, 10.9], [8.882, 0.385, 5.45], [7.023, 5.058, 6.666], [6.945, 1.615, 11.406], [2.601, 3.229, 6.186], [3.703, 0.959, 10.08], [7.92, 5.175, 10.89], [2.325, 1.642, 6.286], [5.393, 4.198, 15.886], [7.65, 1.052, 6.296], [5.618, 10.047, 12.118], [9.894, 7.629, 8.801], [6.323, 9.386, 16.279], [5.708, 5.776, 7.254], [1.197, 8.036, 6.525], [9.214, 2.852, 11.07], [0.794, 8.129, 8.123], [0.125, 5.529, 6.971], [5.791, 7.863, 10.721], [8.999, 10.402, 8.55], [2.305, 1.253, 7.889], [2.464, 4.697, 12.677], [0.942, 1.291, 5.544], [7.701, 0.554, 7.848], [5.988, 5.991, 8.842], [3.509, 1.893, 8.796], [4.305, 1.786, 12.399], [10.233, 5.718, 12.5], [2.964, 5.99, 11.912], [0.524, 9.231, 5.673], [6.938, 4.525, 15.533], [6.252, 8.588, 12.092], [6.306, 1.332, 13.97], [8.339, 3.732, 8.619], [9.309, 2.955, 16.824], [3.242, 3.494, 8.806], [4.696, 9.592, 7.362], [5.389, 7.23, 6.592], [7.774, 2.646, 6.243], [4.857, 0.524, 6.661], [4.173, 8.086, 7.27], [10.439, 4.745, 10.15], [3.883, 7.493, 8.764], [3.593, 0.827, 5.677], [8.86, 4.171, 10.111], [4.136, 7.046, 15.473], [0.246, 6.11, 11.013], [1.544, 5.079, 7.631], [6.196, 0.616, 5.762], [9.212, 0.751, 12.636], [1.784, 6.515, 10.911], [9.952, 7.392, 10.399], [0.556, 6.672, 5.904], [9.028, 0.434, 10.063], [3.23, 7.222, 12.952], [10.387, 0.167, 6.03], [2.803, 8.039, 6.409], [2.924, 4.26, 7.401], [5.802, 1.126, 12.477], [10.269, 0.291, 7.64], [4.975, 2.704, 21.26], [8.479, 0.779, 21.743], [6.03, 4.459, 22.726], [7.372, 4.755, 14.044], [1.755, 6.205, 23.703], [2.49, 6.214, 21.851], [0.305, 1.269, 20.15], [8.745, 4.393, 19.7], [3.325, 0.73, 17.78], [6.215, 9.831, 18.254], [2.32, 4.781, 15.973], [1.558, 10.092, 17.751], [9.44, 0.956, 23.481], [7.702, 2.618, 20.272], [2.514, 9.719, 21.851], [6.028, 0.958, 22.733], [8.226, 2.706, 23.828], [3.084, 7.957, 23.664], [6.918, 6.211, 22.108], [0.34, 7.727, 20.37], [0.359, 4.351, 20.131], [1.755, 9.702, 23.706], [4.0, 7.968, 21.819], [6.918, 2.707, 22.108], [10.16, 10.123, 16.85], [8.224, 6.201, 23.823], [9.61, 6.077, 18.633], [2.973, 7.839, 19.981], [4.221, 9.272, 18.076], [9.797, 9.674, 19.045], [9.442, 4.457, 23.468], [7.232, 5.989, 16.365], [2.26, 0.235, 14.26], [3.08, 0.954, 23.654], [0.003, 2.698, 22.765], [2.936, 4.503, 19.994], [6.918, 9.708, 22.111], [8.425, 4.543, 21.727], [8.436, 8.026, 21.658], [8.223, 9.702, 23.834], [0.002, 6.204, 22.767], [0.002, 9.702, 22.776], [6.027, 7.958, 22.735], [0.715, 4.452, 24.541], [4.017, 4.455, 21.788], [4.017, 0.943, 21.808], [7.839, 8.063, 15.986], [1.688, 2.775, 19.91], [1.593, 2.941, 15.952], [5.699, 7.809, 13.465], [9.44, 7.957, 23.477], [6.439, 6.048, 18.315], [3.082, 4.458, 23.653], [9.367, 2.827, 18.431], [7.284, 7.942, 18.158], [3.669, 9.368, 14.475], [8.882, 7.393, 14.464], [7.494, 6.262, 20.106], [1.512, 6.107, 20.001], [4.969, 9.693, 21.218], [0.715, 0.957, 24.55], [8.821, 1.001, 19.672], [1.805, 6.716, 18.009], [2.966, 1.354, 15.86], [2.106, 2.511, 17.945], [1.754, 2.704, 23.701], [0.714, 7.951, 24.548], [7.316, 9.884, 20.018], [8.969, 7.874, 19.635], [4.994, 6.213, 21.194], [8.098, 0.486, 17.738], [2.515, 2.659, 21.821], [3.05, 0.963, 19.837], [0.224, 6.243, 16.752], [7.173, 4.329, 18.433], [1.323, 2.27, 14.098], [8.576, 9.973, 15.339], [10.278, 4.173, 16.331], [3.426, 7.633, 18.188], [0.794, 3.482, 12.386], [1.318, 9.731, 19.989], [8.131, 6.17, 12.729], [6.883, 0.968, 15.842], [4.495, 6.135, 17.89], [7.833, 3.143, 16.107], [7.848, 8.431, 12.27], [5.357, 1.047, 17.616], [2.291, 0.114, 12.308], [4.022, 5.374, 16.129], [9.661, 8.126, 16.932], [0.66, 9.796, 14.96], [9.438, 9.393, 13.506]]}, "structure_after_r2SCAN": {"cell_angstrom": [10.5, 10.5, 30.0], "elements": "O O Si O Si Si Si O O O O Si O O O O O O O Si O Si O Si O Si Si O O Si O Si O O O O O Si O O Si O Si Si O O Si O O O O Si Si O O O Si O Si O O O O O O O O Si O Si Si O O O O O Hf O O Hf Hf Hf O O Hf O O O O O Hf O O Hf Hf Hf Hf O O O O O Hf O Hf O O O Hf O O O O O O O Hf Hf Hf Hf Hf O Hf Hf O O O O O O Hf O O Hf O O O Hf O O Hf O O O O Lu O O O O Ga Lu Lu Lu Lu O O O O O Ga O O Lu", "tags": "10101110010010010110101010010010010000111011101000000100111001110110001011212111111121122221121212111121122121122222111111212111111121111221111111111111111111111111", "positions_angstrom": [[1.852, 2.313, 11.244], [4.858, 1.587, 7.919], [4.96, 6.8, 9.808], [4.294, 5.002, 6.997], [8.573, 1.365, 11.332], [3.024, 1.286, 11.536], [4.311, 7.726, 14.077], [9.667, 4.363, 6.401], [8.791, 8.791, 8.545], [10.365, 1.464, 16.492], [9.619, 6.216, 8.065], [8.195, 3.984, 7.022], [4.269, 5.838, 10.917], [8.882, 0.385, 5.45], [7.023, 5.058, 6.666], [6.963, 1.595, 11.506], [2.601, 3.229, 6.186], [3.712, 1.002, 10.11], [7.923, 5.165, 10.863], [2.325, 1.642, 6.286], [5.687, 4.117, 16.039], [7.65, 1.052, 6.296], [5.605, 10.018, 12.151], [9.894, 7.629, 8.801], [6.438, 9.192, 16.328], [5.708, 5.776, 7.254], [1.197, 8.036, 6.525], [9.212, 2.854, 11.081], [0.794, 8.129, 8.123], [0.125, 5.529, 6.971], [5.811, 7.896, 10.649], [8.999, 10.402, 8.55], [2.305, 1.253, 7.889], [2.494, 4.629, 12.686], [0.942, 1.291, 5.544], [7.701, 0.554, 7.848], [5.988, 5.991, 8.842], [3.509, 1.893, 8.796], [4.316, 1.742, 12.482], [10.22, 5.659, 12.488], [2.99, 5.933, 11.926], [0.524, 9.231, 5.673], [7.215, 4.368, 15.574], [6.302, 8.592, 12.015], [6.311, 1.218, 14.069], [8.339, 3.732, 8.619], [9.466, 2.734, 16.979], [3.242, 3.494, 8.806], [4.696, 9.592, 7.362], [5.389, 7.23, 6.592], [7.774, 2.646, 6.243], [4.857, 0.524, 6.661], [4.173, 8.086, 7.27], [10.444, 4.735, 10.113], [3.883, 7.493, 8.764], [3.593, 0.827, 5.677], [8.878, 4.16, 10.096], [4.464, 6.823, 15.4], [0.255, 6.07, 11.006], [1.544, 5.079, 7.631], [6.196, 0.616, 5.762], [9.255, 0.77, 12.658], [1.796, 6.477, 10.963], [9.986, 7.375, 10.401], [0.556, 6.672, 5.904], [9.023, 0.44, 10.071], [3.262, 7.123, 13.014], [10.387, 0.167, 6.03], [2.803, 8.039, 6.409], [2.924, 4.26, 7.401], [5.818, 1.08, 12.554], [10.269, 0.291, 7.64], [4.965, 2.456, 21.414], [8.457, 0.521, 21.886], [6.005, 4.207, 22.884], [7.57, 4.616, 14.065], [1.73, 5.953, 23.86], [2.459, 5.968, 22.018], [0.332, 1.019, 20.29], [8.773, 4.147, 19.866], [3.412, 0.497, 17.928], [6.332, 9.59, 18.313], [2.575, 4.538, 16.089], [1.679, 9.81, 17.869], [9.415, 0.705, 23.638], [7.73, 2.384, 20.432], [2.497, 9.478, 22.016], [6.003, 0.706, 22.891], [8.201, 2.454, 23.985], [3.06, 7.705, 23.822], [6.893, 5.959, 22.265], [0.341, 7.525, 20.573], [0.367, 4.103, 20.293], [1.73, 9.45, 23.864], [3.991, 7.725, 22.002], [6.894, 2.456, 22.266], [10.401, 9.896, 16.82], [8.199, 5.949, 23.981], [9.68, 5.906, 18.842], [2.994, 7.608, 20.166], [4.331, 9.014, 18.238], [9.836, 9.426, 19.139], [9.417, 4.205, 23.626], [7.633, 5.789, 16.419], [2.437, 0.104, 14.29], [3.056, 0.703, 23.812], [-0.021, 2.447, 22.922], [2.928, 4.27, 20.16], [6.894, 9.457, 22.269], [8.4, 4.32, 21.888], [8.405, 7.746, 21.848], [8.199, 9.451, 23.991], [-0.022, 5.952, 22.925], [-0.023, 9.451, 22.934], [6.003, 7.707, 22.892], [0.69, 4.2, 24.698], [3.992, 4.207, 21.952], [3.994, 0.692, 21.97], [7.987, 7.932, 15.988], [1.718, 2.53, 20.042], [1.771, 2.75, 16.083], [5.801, 7.695, 13.338], [9.416, 7.705, 23.634], [6.632, 5.827, 18.286], [3.058, 4.207, 23.81], [9.444, 2.586, 18.587], [7.453, 7.732, 18.197], [3.804, 9.196, 14.52], [8.829, 7.413, 14.337], [7.449, 6.032, 20.207], [1.484, 5.883, 20.183], [4.962, 9.449, 21.397], [0.69, 0.705, 24.707], [8.857, 0.747, 19.791], [1.902, 6.458, 18.208], [3.055, 1.117, 15.999], [2.204, 2.269, 18.099], [1.729, 2.452, 23.858], [0.689, 7.699, 24.706], [7.373, 9.511, 20.161], [8.948, 7.708, 19.84], [4.958, 5.965, 21.411], [8.056, 0.315, 17.909], [2.496, 2.406, 21.981], [3.079, 0.712, 19.992], [0.281, 6.026, 17.006], [7.333, 4.098, 18.478], [1.464, 2.169, 14.212], [8.703, 9.888, 15.425], [10.464, 3.95, 16.542], [3.533, 7.378, 18.422], [0.8, 3.427, 12.514], [1.345, 9.49, 20.109], [8.095, 6.134, 12.696], [6.956, 0.812, 15.93], [4.669, 5.988, 17.949], [8.057, 2.956, 16.142], [7.901, 8.507, 12.171], [5.4, 0.803, 17.707], [2.38, 0.021, 12.342], [4.232, 5.223, 16.162], [9.851, 7.927, 16.841], [0.803, 9.689, 14.969], [9.481, 9.378, 13.471]]}, "run_times": ["melt and quench of 2 cells with the learned potential PET-MAD, 64 runs (164 atoms): 2,304 to 6,166 s each on 4 vCPUs (AMD EPYC, Intel Xeon).", "r²SCAN relaxation, 128 runs (164 atoms): 111 to 1,505 s each on 16 vCPUs (AMD EPYC, Intel Xeon).", "HSE06 single point, 4 runs (164 atoms): 470 to 1,416 s each on 16 vCPUs (AMD EPYC, Intel Xeon)."]}